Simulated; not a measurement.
{"formula": "Sr2MnTiO6", "space_group": "P4/mmm", "property": "lattice thermal conductivity", "of": {"temperature_K": 300}, "method": {"name": "the phonons' Boltzmann equation with three-phonon, four-phonon and isotope scattering but none by spins, and wave-like tunnelling between branches, on forces from r²SCAN+U", "program": "The DFT code, phono3py 4.13 and FourPhonon 1.3, with our own scripts for the force constants", "known_error": "In our test of r²SCAN near 300 K on 44 crystals that are bonded in three dimensions, it lay typically 13% above single crystals' measured values and 50% above polycrystals', and one in ten was off by a factor of 2. None of those was a metal or a magnet, or held hydrogen."}, "notes": ["The crystal is taken as perfectly ordered, and any mixing of its elements on one kind of site, as in a solid solution, would usually lower the conductivity, and greatly if their masses differ widely.", "The conductivity is a mean over directions, for the perfect lattice as it is at 0 K, whether or not that survives to this temperature.", "The force constants were fitted to the forces in 44 randomly displaced supercells, with Born charges found by perturbation theory with PBEsol+U, on the crystal as relaxed in that, with a U of 3.9 eV on Mn.", "The forces are those of the antiferromagnetic state that was calculated, at 0 K. Heat that the spins carry is left out, and so is their scattering of phonons. That scattering would lower the lattice's part, above all where the spins are disordered. In our test at 300 K, MnF₂, MnO and MnTe, and NiO and Fe₂O₃ with a U, came out at 0.7 to 1.4 times their measured conductivities, but Cr₂O₃ at 3.4 times.", "The strongest bonds set the cubic forces' share, which says little of a loosely held atom.", "The carriers' medians are weighted by the heat that each mode carries, and that of the free path needn't be the product of the other two. These medians follow whichever modes still carry the heat, so more scattering can raise them.", "Branches are counted from the lowest at each wavevector.", "The phonons' mesh has 891 wavevectors, and a listed mode's share of the heat is that of all its equivalent wavevectors together. The modes nearest Γ also stand for the longer waves that the mesh misses, so their shares, and those of the lowest frequencies, depend on the mesh.", "Tunnelling between branches is in the conductivity, and is left out of the shares of the heat and of the medians.", "An element's sites are numbered in the order in which the structure lists them.", "The heat capacity and the diffusivity too are the vibrations' alone.", "Wavevectors q are in the reciprocal axes of the conventional cell.", "The remaining notes are on the crystal's structure and ground state.", "In our tests on oxides, the gap in r²SCAN with a U missed measured ones by 0.5 eV on average, and was about as often too wide as too narrow.", "r²SCAN+U can choose the wrong magnetic order, or give one to a crystal that really has none."], "structure": {"cell": {"a": 5.441, "c": 3.863}, "sites": [["Sr", "2e", 0, 0.5, 0.5], ["Mn", "1a", 0, 0, 0], ["Ti", "1c", 0.5, 0.5, 0], ["O", "1b", 0, 0, 0.5], ["O", "1d", 0.5, 0.5, 0.5], ["O", "4j", 0.2461, 0.2461, 0]], "relaxed_in": "r²SCAN+U (U = 1.7 eV on Mn and 1.4 eV on Ti)", "starting_structure": "a calculated one from the Materials Project"}, "values": {"conductivity_W_per_m_K": 7.5, "conductivity_by_axis_W_per_m_K": {"a": 6.9, "b": 6.9, "c": 8.8}, "isotopically_pure_conductivity_W_per_m_K": 7.6, "conductivity_in_100_nm_grains_W_per_m_K": 6.4, "conductivity_by_axis_within_one_100_nm_grain_W_per_m_K": {"a": 5.8, "b": 5.8, "c": 7.6}, "frequency_below_which_heat_is_carried_in_100_nm_grains_cm-1": {"50%": 176, "90%": 379}, "percent_of_heat_by_the_lowest_three_branches_in_100_nm_grains": 35, "lattice_thermal_diffusivity_mm2_per_s": 2.6, "isochoric_heat_capacity_MJ_per_m3_K": 2.87, "heat_carriers": {"median_free_path_nm": 4.3, "median_speed_km_per_s": 4.1, "median_lifetime_ps": 1.1, "percent_of_heat_capacity_that_carries_half_the_heat": 6.0}, "frequency_below_which_heat_is_carried_cm-1": {"50%": 148, "90%": 370}, "percent_of_heat_by_frequency_cm-1": {"0 to 50": 11, "50 to 100": 26, "100 to 150": 13, "150 to 200": 11, "200 to 250": 9, "250 to 300": 8, "300 to 350": 8, "350 to 400": 9, "400 to 450": 3, "over 450": 2}, "percent_of_heat_by_branch": {"1": 13, "2": 15, "3": 16, "4": 2, "5": 2, "6": 2, "7 to 30": 51}, "modes_that_carry_the_most_heat": [{"branch": 3, "at": "q = (1/9, 0, 1/11)", "equivalent_wavevectors": 8, "frequency_cm-1": 80, "speed_km_per_s": 7.0, "lifetime_ps": 9.7, "percent_of_heat": 3.7}, {"branch": 3, "at": "q = (1/9, 0, 0)", "equivalent_wavevectors": 4, "frequency_cm-1": 54, "speed_km_per_s": 7.6, "lifetime_ps": 13, "percent_of_heat": 3.1}, {"branch": 2, "at": "q = (1/9, 0, 0)", "equivalent_wavevectors": 4, "frequency_cm-1": 33, "speed_km_per_s": 4.7, "lifetime_ps": 24, "percent_of_heat": 2.2}, {"branch": 3, "at": "q = (1/9, 1/9, 1/11)", "equivalent_wavevectors": 8, "frequency_cm-1": 93, "speed_km_per_s": 6.3, "lifetime_ps": 7.5, "percent_of_heat": 2.0}, {"branch": 3, "at": "q = (1/9, 1/9, 0)", "equivalent_wavevectors": 4, "frequency_cm-1": 74, "speed_km_per_s": 7.1, "lifetime_ps": 10, "percent_of_heat": 1.9}, {"branch": 3, "at": "q = (0, 0, 1/11)", "equivalent_wavevectors": 2, "frequency_cm-1": 60, "speed_km_per_s": 7.3, "lifetime_ps": 12, "percent_of_heat": 1.7}, {"branch": 1, "at": "q = (1/9, 0, 0)", "equivalent_wavevectors": 4, "frequency_cm-1": 31, "speed_km_per_s": 4.4, "lifetime_ps": 20, "percent_of_heat": 1.6}, {"branch": 2, "at": "q = (1/9, 0, 1/11)", "equivalent_wavevectors": 8, "frequency_cm-1": 48, "speed_km_per_s": 4.2, "lifetime_ps": 11, "percent_of_heat": 1.6}], "heat_capacity_weighted_anharmonic_linewidth_percent_of_frequency": 3.1, "cubic_forces_at_classical_thermal_displacements_percent_of_harmonic": 13, "four_phonon_percent_of_heat_carrying_phonons_scattering": 13, "tunnelling_percent_of_conductivity": 10}, "ground_state": {"method": "r²SCAN+U", "program": "dft", "energy_above_hull_meV_per_atom": 10, "magnetic_order": "antiferromagnetic"}, "notes_on_the_results": {"notes": ["The conductivity would be 15% higher without four-phonon scattering, and 3% lower in the relaxation-time approximation.", "Our own correction for the longest sound waves, which phono3py's mesh samples poorly, gives 8% of the conductivity.", "The grains' walls are taken to scatter every phonon. The conductivity in grains includes 0.79 W/(m K) of tunnelling, which was calculated again with the walls' scattering added to the modes' widths. The values by axis within one grain include tunnelling.", "Tunnelling isn't calculated again for the mean values without four-phonon scattering and with one isotope of each element, but is held at 0.79 W/(m K).", "By the fitted force constants, the lowest optical mode at Γ is 104 cm⁻¹, moving the atoms mostly perpendicular to c, with 100% of its kinetic energy on O (100% on O3); and the lowest mode of the waves that double the cell, at Z, is 33 cm⁻¹, with 100% of its kinetic energy on O (46% on O3 and 34% on O1). Under 40 cm⁻¹ the fit can be off by tens of cm⁻¹, and can hide a weak instability. A mode can be low because its atoms are heavy, so these shares needn't show which atom is held most loosely.", "A separate calculation of its harmonic spectrum, by frozen waves, found no imaginary mode at its own wavevectors.", "The remaining notes are on the crystal's structure and ground state.", "The crystal lies 10 meV per atom above another structure of this formula, one from the Materials Project in space group Fm-3m."]}, "run_times": {"this_property": ["Drawing of randomly displaced supercells: 2 s on 4 vCPUs (Intel Xeon).", "r²SCAN+U single point, 48 runs (spin-polarised): from 14 s (60 atoms, 12 k-points) to 2.5 min (100 atoms, 16 k-points) on 16 vCPUs, summing to 53 min.", "PBEsol+U single point, 3 runs (20 atoms, spin-polarised): from 18 s (45 k-points) to 36 s (192 k-points) on 4 vCPUs (Intel Xeon), summing to 83 s.", "PBEsol+U relaxation (20 atoms, 5×5×5 k-mesh, spin-polarised, 5 steps): 7 s on 16 vCPUs (AMD EPYC).", "PBEsol+U single point with band energies, 2 runs (20 atoms, 192 k-points, spin-polarised): 18 s (bands at 59 k-points) and 19 s (bands at 28 k-points) on 16 vCPUs (Intel Xeon).", "PBEsol+U single point with band energies (20 atoms, 192 k-points, bands at 11 k-points, spin-polarised): 43 s on 4 vCPUs (Intel Xeon).", "PBEsol+U DFPT permittivity and Born charges with their ground state (20 atoms, 5×5×5 k-mesh, 8×8×8 k-mesh for the field's response in a reduced basis, spin-polarised): 4.8 min on 16 vCPUs (Intel Xeon).", "phono3py and FourPhonon, phonon Boltzmann transport with three-phonon scattering and randomly sampled four-phonon processes, after a fit of force constants to given forces (10 atoms, 891 three-phonon q-points): 2.7 min on 16 vCPUs (AMD EPYC).", "Together these used 16 vCPU-hours."]}}